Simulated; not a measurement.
{"formula": "CoPdSe4", "space_group": "P2_1/c", "property": "relaxed structure and formation energy", "method": {"name": "r²SCAN", "program": "dft", "known_error": "On magnetic metals in our tests, it missed measured formation enthalpies by 0.08 eV per atom and volumes by 2% on average. Its competing phases and elements may have used any of our builds. Put on one zero, their energies agreed within 0.13 meV per atom in nine of ten, but about one magnetic run in fifty ended in another state."}, "notes": ["A learned potential took the relaxation's first steps, and DFT finished it. No distortion of lower symmetry was looked for, except any that an order of spins or orbitals brings, so the crystal may be unstable against one.", "The hull is built from a list of measured and predicted phases of these elements, in the same method. Most of those were relaxed by a learned potential and then loosely by DFT, which in a few left the potential's cell as it was.", "In our tests the cohesive energies of 22 transition metals missed by 0.4 eV per atom on average, and a compound carries its elements' errors in proportion.", "The states at the Fermi level are averaged over about 0.1 eV.", "A label such as Se1 counts that element's sites, in the structure's order.", "Our list of phases has no other structure of this formula, so none was compared.", "Without a U, r²SCAN can turn an insulating sulfide or selenide with moments into a metal, as r²SCAN did GaV₄S₈ in our tests, though most such metals had no gap in HSE06 either.", "r²SCAN can give a metal moments that are too large, or that the real one lacks, and can choose the wrong order."], "caution": "Some of these results are doubtful; see the notes after them.", "structure": {"cell": {"a": 6.012, "b": 6.114, "c": 6.131, "beta": 89.84}, "sites": [["Co", "2a", 0, 0, 0], ["Pd", "2d", 0.5, 0, 0.5], ["Se", "4e", 0.106, 0.1191, 0.6178], ["Se", "4e", 0.3757, 0.6088, 0.6075]], "relaxed_in": "r²SCAN", "before_relaxation": {"source": "a calculated one, made by putting other elements into a structure from the Materials Project or the Crystallography Open Database and relaxing it with the learned potential PET-OMat", "space_group": "P2_1/c", "cell": {"a": 6.076, "b": 6.058, "c": 6.044, "beta": 90.38}, "sites": [["Co", "2a", 0, 0, 0], ["Pd", "2d", 0.5, 0, 0.5], ["Se", "4e", 0.1027, 0.13, 0.6296], ["Se", "4e", 0.3656, 0.6086, 0.6099]]}}, "values": {"formation_energy_eV_per_atom": -0.286, "energy_above_hull_meV_per_atom": 45, "cohesive_energy_eV_per_atom": 3.44, "band_gap_eV": 0.0, "states_at_fermi_level_per_eV_per_atom": 0.46, "unenhanced_sommerfeld_coefficient_mJ_per_K2_per_mol_of_atoms": 1.08, "density_g_per_cm3": 7.09, "volume_Å3_per_atom": 18.78, "magnetic_order": "ferromagnetic", "kind_of_order_is_decided_in_this_method": false, "net_moment_μB_per_formula_unit": 1.35, "dimensions_of_bonding": 3, "is_polar": false, "nearest_neighbours_Å": {"Se–Se": 2.39, "Co–Se": 2.45, "Pd–Se": 2.58}, "neighbours": {"Co": "6 Se (2 at 2.45, 2 at 2.52 and 2 at 2.53 Å) [CoSe₆ octahedron, angles 84 to 96°]", "Pd": "6 Se (2 at 2.58, 2 at 2.59 and 2 at 2.61 Å) [PdSe₆ octahedron, angles 85 to 95°]", "Se1": "1 Se at 2.42 Å, 2 Co at 2.52 and 2.53 Å and 1 Pd at 2.58 Å", "Se2": "1 Se at 2.39 Å, 1 Co at 2.45 Å and 2 Pd at 2.59 and 2.61 Å"}, "lowest_mixture_of_other_formulas": [{"formula": "CoSe2", "space_group": "Pnnm", "share_of_atoms": 0.5, "formation_energy_eV_per_atom": -0.335, "structure_is_from": "the Materials Project"}, {"formula": "PdSe2", "space_group": "Pbca", "share_of_atoms": 0.5, "formation_energy_eV_per_atom": -0.325, "structure_is_from": "the Materials Project"}], "energy_above_that_mixture_meV_per_atom": 45}, "notes_on_the_results": {"notes": ["Through its 6 Se, Co shares corners with 4 Co (Co–Se–Co 118°) and 8 Pd. Through its 6 Se, Pd shares corners with 8 Co and 4 Pd (Pd–Se–Pd 113°).", "The formation energy is relative to ferromagnetic fcc Co (lower in r²SCAN than its usual form), fcc Pd (ferromagnetic in r²SCAN, unlike the real metal; the moments lower that metal by about 10 meV per Pd atom) and trigonal Se.", "The magnetic order is undecided, since the lowest states are too close to rank with confidence."]}, "run_times": {"relaxation_and_ground_state": ["The learned potential PET-OMat, first guess at the structure, which DFT may not use (12 atoms): 16 s on 4 vCPUs (AMD EPYC).", "r²SCAN single point, 16 runs: from 8 s (12 atoms, 128 k-points, light settings) to 3.4 min (24 atoms, 64 k-points, spin-polarised, light settings) on 4 vCPUs, summing to 23 min.", "r²SCAN single point, 3 runs (spin-polarised): from 18 s (24 atoms, 4×4×4 k-mesh, light settings) to 54 s (48 atoms, 32 k-points, light settings) on 16 vCPUs, summing to 1.9 min.", "r²SCAN single point, 2 runs (spin-polarised): 4 s (24 atoms, 64 k-points, light settings) and 8 s (48 atoms, 98 k-points) on one H100 GPU.", "r²SCAN relaxation (12 atoms, 200 k-points, spin-polarised, 9 steps): 2.1 min on 4 vCPUs (AMD EPYC 9R45).", "r²SCAN relaxation, 2 runs (spin-polarised): 6 s (24 atoms, 100 k-points, 7 steps) and 12 s (48 atoms, 98 k-points, 4 steps) on one H100 GPU.", "r²SCAN single point with band energies (12 atoms, 392 k-points, bands at 281 k-points, spin-polarised): 3.3 min on 4 vCPUs (Intel Xeon Platinum 8488C).", "Together these used 2.4 vCPU-hours and 30 s of an H100."]}}